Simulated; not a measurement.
{"formula": "K2LiAsBr6", "space_group": "R-3", "property": "orbital make-up of the electronic states", "method": {"name": "r²SCAN+rVV10, with Löwdin's projections of the states", "program": "our DFT code", "known_error": "In our tests on 61 crystals, our DFT code and VASP agreed within 0.05 eV on a centre and 1 point on a share nine times in ten, but another choice of orbitals often changes a share by 10 to 60% of itself, and typically moves a centre by 0.1 eV, or by 0.3 for an early metal's d and 0.7 for a metal's p."}, "notes": ["Our DFT code projects the states on free atoms' orbitals, made orthogonal by Löwdin's method, and our own script averages over energy, so counts and shares are approximate.", "A shell's centre is the mean energy of the middle 80% of its filled states, over all its element's atoms, and its marks are the means around their 10% and 90% points. Its count includes its share of the bonds, so a formally empty shell has one too.", "Energies are from the valence-band top, and states are counted down to −17 eV. A shell may have gaps between its marks, so its centre is a mean and needn't be a level. Weight in a distant band can pull a mark far out, and the centre too.", "The shares of the highest filled and the lowest empty state are means over any states that are degenerate with them. Those within 0.3 eV can differ, since a flatter band nearby can outweigh that state.", "The rest of the states lies in shells that aren't named, such as most elements' outer s, or in no orbital, as between the atoms. Most metals' empty p shells aren't projected on, so their neighbours' counts and shares take in part of that weight.", "These states are calculated without spin–orbit coupling, which would split Br 4p.", "The remaining notes are on the crystal's structure and ground state.", "The gap of a halide in r²SCAN+rVV10 is typically 25 to 35% too narrow, by our tests."], "values": {"filled_shells": {"K 3p": {"electrons_per_atom": 6.0, "centre_eV": -12.34, "lower_mark_eV": -12.4, "upper_mark_eV": -12.3}, "As 4s": {"electrons_per_atom": 2.0, "centre_eV": -9.38, "lower_mark_eV": -14.5, "upper_mark_eV": -0.5}, "As 4p": {"electrons_per_atom": 2.4, "centre_eV": null, "lower_mark_eV": null, "upper_mark_eV": -3.2}, "Br 4p": {"electrons_per_atom": 5.5, "centre_eV": -1.59, "lower_mark_eV": -3.5, "upper_mark_eV": -0.6}}, "shares_within_0.3_eV_of_the_valence_band_top_percent": {"Br 4p": 85, "As 4s": 13, "the rest": 1}, "shares_within_0.3_eV_of_the_conduction_band_bottom_percent": {"As 4p": 55, "Br 4p": 27, "the rest": 18}, "shares_of_the_highest_filled_state_percent": {"Br 4p": 84, "As 4s": 15, "the rest": 1}, "shares_of_the_lowest_empty_state_percent": {"As 4p": 55, "Br 4p": 22, "the rest": 23}}, "structure": {"cell": {"a": 7.52, "c": 17.76}, "sites": [["K", "6c", 0, 0, 0.2483], ["Li", "3a", 0, 0, 0], ["As", "3b", 0, 0, 0.5], ["Br", "18f", 0.0074, 0.4365, 0.2508]], "relaxed_in": "r²SCAN+rVV10", "starting_structure": "a calculated one from the Alexandria database"}, "ground_state": {"method": "r²SCAN+rVV10", "program": "our DFT code", "energy_above_hull_meV_per_atom": 30, "magnetic_order": "none"}, "notes_on_the_results": {"notes": ["Part of As 4p lies far down, among the s bands, which pull its lower mark down to −12.2 eV, and can pull its centre too, which comes out at −4.57 eV, so neither is given as a value.", "The highest energy at which K 3p holds most of the states is −12.27 eV, and the next band begins 2.20 eV above that.", "The remaining notes are on the crystal's structure and ground state.", "The crystal's relaxation began in space group R3 with 10 atoms in the primitive cell, and ended within 0.03 Å of the higher symmetry of space group R-3."]}, "run_times": {"this_property": ["Our DFT code, r²SCAN+rVV10 single point with density of states (10 atoms, 4×4×4 k-mesh, 9×9×9 k-mesh for the density of states): 37 s on 16 vCPUs (Intel Xeon)."]}}